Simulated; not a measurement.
{"formula": "V4O3F9", "space_group": "P1", "property": "band gap", "method": {"name": "HSE06, without phonons or spin–orbit coupling", "program": "dft", "known_error": "In our tests on seven magnetic oxides of Ti or V, HSE06's gap was 0.9 to 2.2 eV wider than the measured one."}, "notes": ["The least direct gap is taken within one spin.", "HSE06 can hold up moments and open a false gap in a compound that is really a metal, as many with one d electron or a mixed valence are.", "Coordinates of k are in the reciprocal axes of the conventional cell.", "The remaining notes are on the crystal's structure and ground state.", "r²SCAN+U can choose the wrong magnetic order, or give one to a crystal that really has none."], "caution": "The crystal's structure or ground state is in some doubt; see the notes after the results.", "values": {"band_gap_eV": 2.32, "gap_type": "indirect", "valence_top_at": "zone-boundary point k = (0.5, 0, 0.5)", "conduction_bottom_at": "zone-boundary point k = (0, 0, 0.5)", "least_direct_gap_eV": 2.36, "least_direct_gap_at": "zone-boundary point k = (0.5, 0, 0.5)", "sizes_of_the_largest_moments_within_atomic_spheres_μB": {"V": 1.43, "O": 0.17}}, "structure": {"cell": {"a": 5.095, "b": 5.293, "c": 17.176, "alpha": 89.39, "beta": 81.5, "gamma": 61.18}, "sites": [["V", "1a", 0, 0, 0], ["V", "1a", 0.0205, 0.4969, 0.4973], ["V", "1a", 0.2963, 0.3619, 0.1223], ["V", "1a", 0.3224, 0.8676, 0.6212], ["V", "1a", 0.517, 0.7261, 0.2407], ["V", "1a", 0.5417, 0.2295, 0.747], ["V", "1a", 0.7681, 0.5902, 0.8714], ["V", "1a", 0.8086, 0.096, 0.3626], ["O", "1a", 0.1006, 0.9553, 0.2904], ["O", "1a", 0.4401, 0.5851, 0.1667], ["O", "1a", 0.4358, 0.062, 0.6651], ["O", "1a", 0.6404, 0.1911, 0.039], ["O", "1a", 0.6443, 0.3997, 0.8308], ["O", "1a", 0.6613, 0.6821, 0.5392], ["F", "1a", 0.0146, 0.8035, 0.434], ["F", "1a", 0.0214, 0.2951, 0.936], ["F", "1a", 0.0644, 0.6613, 0.0588], ["F", "1a", 0.0894, 0.1502, 0.5526], ["F", "1a", 0.1209, 0.4645, 0.7884], ["F", "1a", 0.1346, 0.1308, 0.0846], ["F", "1a", 0.1654, 0.6238, 0.5779], ["F", "1a", 0.4544, 0.7705, 0.9612], ["F", "1a", 0.46, 0.2669, 0.4514], ["F", "1a", 0.52, 0.0467, 0.1856], ["F", "1a", 0.5226, 0.532, 0.683], ["F", "1a", 0.546, 0.4298, 0.3106], ["F", "1a", 0.5572, 0.9332, 0.8145], ["F", "1a", 0.6089, 0.8944, 0.3303], ["F", "1a", 0.9482, 0.3364, 0.4079], ["F", "1a", 0.9538, 0.5152, 0.2111], ["F", "1a", 0.9582, 0.8174, 0.9113], ["F", "1a", 0.9579, 0.9953, 0.7032]], "relaxed_in": "r²SCAN+U (U = 1 eV on V)", "starting_structure": "a calculated one from the Materials Project"}, "ground_state": {"method": "r²SCAN+U", "program": "dft", "energy_above_hull_meV_per_atom": 2, "band_gap_eV": 0.93, "magnetic_order": "ferrimagnetic", "kind_of_order_is_decided_in_this_method": false}, "notes_on_the_results": {"notes": ["Both edges belong to the spin of the positive moments.", "The remaining notes are on the crystal's structure and ground state.", "The magnetic order is undecided, since the lowest states are too close to rank with confidence."]}, "run_times": {"this_property": ["HSE06 single point with band energies (32 atoms, 16 k-points, bands at 4 k-points, spin-polarised): 97 s on 16 vCPUs (AMD EPYC)."]}}